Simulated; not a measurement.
{"formula": "NaLaBr4", "space_group": "P2/c", "property": "effective masses", "method": {"name": "r²SCAN+rVV10 without spin–orbit coupling or phonons, as the bare bands' conductivity masses, averaged over each edge's carriers at 300 K", "program": "The DFT code and BoltzTraP2 26.3.1"}, "notes": ["A carrier's mass is the harmonic mean over directions.", "The distance to the next band is the least at one k-point, among the states within 0.1 eV of the edge.", "A density-of-states mass gives the effective density of states at 300 K, and can lie under the conductivity mass where a band isn't parabolic.", "Values are capped at 50 mₑ. A heavier mass is only rough, and the interpolation's noise can make it far too light.", "Coordinates of k are in the reciprocal axes of the conventional cell.", "The remaining notes are on the crystal's structure and ground state.", "The gap of a halide in r²SCAN+rVV10 is typically 25 to 35% too narrow, by our tests."], "caution": "Some of these results are doubtful; see the notes after them.", "values": {"electron_mass_mₑ": "over 50", "electron_masses_by_direction_mₑ": {"at 10° from the normal to the ab plane": 42, "at 10° from a": "over 50", "along b": "over 50"}, "electron_density_of_states_mass_mₑ": 31, "effective_density_of_conduction_states_at_300_K_per_cm3": 4.3e+21, "conduction_bottom_at": "near k = (0.26, 0, −0.29)", "distance_to_the_next_conduction_band_eV": 0.0, "hole_mass_mₑ": 4.0, "hole_masses_by_direction_mₑ": {"at 21° from the normal to the bc plane": 1.6, "at 21° from c": 9.2, "along b": "over 50"}, "hole_density_of_states_mass_mₑ": 8.2, "effective_density_of_valence_states_at_300_K_per_cm3": 5.9e+20, "valence_top_at": "near k = (0.02, 0.46, 0.14)", "distance_to_the_next_valence_band_eV": 0.05}, "structure": {"cell": {"a": 6.821, "b": 8.09, "c": 7.308, "beta": 88.61}, "sites": [["Na", "2e", 0, 0.1458, 0.25], ["La", "2f", 0.5, 0.6766, 0.25], ["Br", "4g", 0.2427, 0.1032, 0.5658], ["Br", "4g", 0.2584, 0.4013, 0.082]], "relaxed_in": "r²SCAN+rVV10", "starting_structure": "a calculated one, made by putting other elements into a structure from the Materials Project or the Crystallography Open Database and relaxing it with the learned potential PET-OMat"}, "ground_state": {"method": "r²SCAN+rVV10", "program": "dft", "energy_above_hull_meV_per_atom": 77, "magnetic_order": "none"}, "notes_on_the_results": {"notes": ["Electrons, whose edge lies at a point near k = (0.26, 0, −0.29): 41.9 mₑ at 10° from the normal to the ab plane, 160 at 10° from a and 520 along b, with a harmonic mean of 94. Their density-of-states mass, with all bands and valleys, is 31.0 mₑ. At the edge's own wavevector, the next band lies 0.05 eV higher. Among the states within 0.1 eV of the edge, that vertical distance falls to zero.", "Holes, whose edge lies at a point near k = (0.02, 0.46, 0.14): 1.56 mₑ at 21° from the normal to the bc plane, 9.23 at 21° from c and 100 along b, with a harmonic mean of 3.96. Their density-of-states mass, with all bands and valleys, is 8.25 mₑ. At the edge's own wavevector, the next band lies 0.35 eV lower. Among the states within 0.1 eV of the edge, that vertical distance falls to about 0.05 eV.", "HSE06 puts the conduction bottom at zone-boundary point k = (0, 0, 0.5), so the electrons' masses may differ from these.", "With spin–orbit coupling the valence top is at Γ, so the holes' masses may differ from these."], "on_the_method": {"known_error": "We have no test on bands as narrow as its electrons' and holes', whose masses depend strongly on the functional, and whose real carriers often hop as small polarons."}}, "run_times": {"this_property": ["r²SCAN+rVV10 single point with band energies, 6 runs (12 atoms, 36 k-points): from 6 s (bands at 94 k-points) to 33 s (bands at 320 k-points) on 16 vCPUs, summing to 81 s.", "r²SCAN+rVV10 single point with band energies (12 atoms, 36 k-points, bands at 2 k-points): 7 s on 4 vCPUs (AMD EPYC).", "BoltzTraP2, band interpolation and Boltzmann transport (12 atoms, 20 bands, 660 irreducible k-points): 45 s on 4 vCPUs (Intel Xeon).", "Together these used 25 vCPU-minutes."]}}